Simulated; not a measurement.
{"formula": "MoC", "space_group": "P6_3/mmc", "property": "relaxed structure and ground state", "method": {"name": "HSEsol", "program": "dft", "in_general": "The crystal is relaxed with density functional theory in a plane-wave PAW code, using HSEsol, a hybrid of PBEsol with a quarter of exact exchange at short range, with spin. DFT starts from a learned potential's guess (PET-MAD or PET-OMat) where that lies near the starting structure, and from the starting structure too where the guess goes far. A few collinear magnetic orders are tried wherever a moment survives, and the relaxation keeps the starting symmetry unless such an order lowers it. All this is at 0 K, for perfectly ordered crystals, without zero-point energy, spin–orbit coupling, a Hubbard U or long-range dispersion forces. Here r²SCAN relaxes each crystal first and searches its magnetic orders. HSEsol then relaxes it again on a coarser k-mesh, and its energy is corrected to the usual mesh by the change that r²SCAN shows between the two. In HSE06, where we tested it, that leaves an error of about 2 meV per atom in an insulator, and up to 20 in a metal. Where both functionals give a crystal no moments and a gap of over 0.15 eV, and r²SCAN shows that the coarser mesh displaces its structure, that is corrected in the same way.", "caveats": ["HSEsol keeps HSE06's screening length, which HSE06's authors chose partly by its agreement with 13 solids' measured band gaps."]}, "notes": ["HSEsol began from r²SCAN's result, and ran on a coarser k-mesh. Its energy is corrected to the usual mesh by the change that r²SCAN shows between the two, which in a metal leaves it uncertain by 5 to 20 meV per atom."], "caution": "Some of these results are doubtful; see the notes after them.", "structure": {"cell": {"a": 2.988, "c": 10.431}, "sites": [["Mo", "4f", "1/3", "2/3", 0.619], ["C", "2a", 0, 0, 0], ["C", "2c", "1/3", "2/3", 0.25]], "relaxed_in": "HSEsol", "starting_structure": "a calculated one from the Materials Project", "before_relaxation": {"space_group": "P6_3/mmc", "cell": {"a": 2.993, "c": 10.93}, "sites": [["Mo", "4f", "1/3", "2/3", 0.6212], ["C", "2a", 0, 0, 0], ["C", "2c", "1/3", "2/3", 0.25]]}}, "values": {"volume_Å3_per_atom": 10.08, "density_g_per_cm3": 8.89, "formation_energy_eV_per_atom": 0.071, "band_gap_eV": 0.0, "magnetic_order": "none"}, "notes_on_the_results": {"notes": ["Relaxed MoC: space group P6_3/mmc, 8 atoms in the primitive cell, 10.08 Å³ per atom, 8.89 g/cm³", "Neighbours: Mo has 6 C (3 at 2.13 and 3 at 2.20 Å) and 10 Mo (1 at 2.73, 6 at 2.99 and 3 at 3.02 Å) [MoC₆ octahedron, angles 86 to 93°]. C1 has 6 Mo at 2.13 Å. C2 has 6 Mo at 2.20 Å.", "DFT ends in this structure both from the starting structure and from a learned potential's guess. Those two relaxations were in r²SCAN, from whose result HSEsol went on.", "Formation energy: 0.071 eV per atom, from bcc Mo (space group Im-3m) and graphite (space group P6_3/mmc).", "Magnetism: no moments. No lower state with moments came from a search in r²SCAN, or from a start with high spins in HSEsol.", "A second start, with a U on the open shells, didn't converge in at least one of the states that were compared. So a lower state may have been missed, which can lie 0.2 eV per atom below this one.", "r²SCAN had relaxed the crystal to 10.46 Å³ per atom.", "Band gap (HSEsol): none, so it is a metal."]}, "run_times": {"this_calculation": ["The learned potential PET-MAD, first guess at the structure, which DFT may not use (8 atoms): 12 s on 4 vCPUs (AMD EPYC).", "r²SCAN single point, 12 runs (8 atoms): from 3 s (576 k-points, light settings) to 7 s (576 k-points, spin-polarised, light settings) on 4 vCPUs (AMD EPYC), summing to 60 s.", "r²SCAN single point, 2 runs (16 atoms, 288 k-points, spin-polarised, light settings): 8 to 9 s each on 16 vCPUs (Intel Xeon).", "r²SCAN relaxation, 2 runs (8 atoms): 5 s (243 k-points, 6 steps) and 9 s (576 k-points, 10 steps) on 4 vCPUs (AMD EPYC).", "r²SCAN relaxation (8 atoms, 1,280 k-points, 6 steps): 5 s on 16 vCPUs (Intel Xeon).", "HSEsol single point, 2 runs (8 atoms, 192 k-points): 11 s and 1.9 min (spin-polarised) on 16 vCPUs (AMD EPYC).", "HSEsol single point, with its SCF unconverged, 2 runs (8 atoms, 192 k-points, spin-polarised): 49 to 51 s each on 16 vCPUs (Intel Xeon).", "HSEsol relaxation (8 atoms, 192 k-points, 6 steps): 2.9 min on 16 vCPUs (AMD EPYC).", "Together these used 2.0 vCPU-hours."]}}